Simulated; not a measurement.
{"formula": "Ti6InGe", "space_group": "Amm2", "property": "relaxed structure and formation energy", "method": {"name": "r²SCAN", "program": "dft", "known_error": "On alloys and other crystals with few anions or none in our tests, it missed measured formation enthalpies by 0.05 eV per atom and volumes by 1.5% on average. Its competing phases and elements may have used any of our builds. Put on one zero, their energies agreed within 0.13 meV per atom in nine of ten, but about one magnetic run in fifty ended in another state."}, "notes": ["A learned potential took the relaxation's first steps, and DFT finished it. No distortion of lower symmetry was looked for, except any that an order of spins or orbitals brings, so the crystal may be unstable against one.", "The hull is built from a list of measured and predicted phases of these elements, in the same method. Most of those were relaxed by a learned potential and then loosely by DFT, which in a few left the potential's cell as it was.", "In our tests the cohesive energies of 22 transition metals missed by 0.4 eV per atom on average, and a compound carries its elements' errors in proportion.", "The states at the Fermi level are averaged over about 0.1 eV.", "A label such as Ti1 counts that element's sites, in the structure's order.", "Our list of phases has no other structure of this formula, so none was compared."], "caution": "Some of these results are doubtful; see the notes after them.", "values": {"formation_energy_eV_per_atom": -0.297, "energy_above_hull_meV_per_atom": 53, "cohesive_energy_eV_per_atom": 4.59, "band_gap_eV": 0.0, "states_at_fermi_level_per_eV_per_atom": 0.83, "unenhanced_sommerfeld_coefficient_mJ_per_K2_per_mol_of_atoms": 1.96, "density_g_per_cm3": 5.75, "volume_Å3_per_atom": 17.14, "magnetic_order": "antiferromagnetic", "kind_of_order_is_decided_in_this_method": false, "net_moment_μB_per_formula_unit": 0.0, "dimensions_of_bonding": 3, "is_polar": true, "nearest_neighbours_Å": {"Ti–Ti": 2.74, "Ti–Ge": 2.81, "Ti–In": 2.83}, "neighbours": {"Ti1": "8 Ti (6 at 2.86 and 2 at 2.88 Å), 2 Ge at 2.95 Å and 2 In at 3.02 Å [anticuboctahedron]", "Ti2": "8 Ti (2 at 2.74, 4 at 2.88 and 2 at 2.99 Å), 2 In at 2.98 Å and 2 Ge at 3.02 Å [anticuboctahedron]", "Ti3": "8 Ti at 2.78 to 3.24 Å, 2 Ge at 2.81 Å and 2 In at 2.83 and 2.90 Å [anticuboctahedron]", "Ti4": "8 Ti at 2.74 to 3.10 Å, 2 Ge at 2.82 and 2.90 Å and 2 In at 2.86 Å [anticuboctahedron]", "In": "12 Ti at 2.83 to 3.02 Å [anticuboctahedron]", "Ge": "12 Ti at 2.81 to 3.02 Å [anticuboctahedron]"}, "lowest_mixture_of_other_formulas": [{"formula": "Ti3In", "space_group": "I4/mmm", "share_of_atoms": 0.5, "formation_energy_eV_per_atom": -0.197, "structure_is_from": "the Materials Project"}, {"formula": "Ti2Ge", "space_group": "P-62m", "share_of_atoms": 0.375, "formation_energy_eV_per_atom": -0.67, "structure_is_from": "Alexandria"}, {"formula": "Ti", "share_of_atoms": 0.125}], "energy_above_that_mixture_meV_per_atom": 53}, "structure": {"cell": {"a": 4.672, "b": 6.023, "c": 9.742}, "sites": [["Ti", "2a", 0, 0, 0], ["Ti", "2b", 0.5, 0, 0.2895], ["Ti", "4d", 0, 0.2308, 0.7414], ["Ti", "4e", 0.5, 0.243, 0.5574], ["In", "2a", 0, 0, 0.4798], ["Ge", "2b", 0.5, 0, 0.815]], "relaxed_in": "r²SCAN", "before_relaxation": {"source": "a guess, made by putting other elements into a known structure and scaling its cell", "space_group": "P-6m2", "cell": {"a": 5.779, "c": 4.684}, "sites": [["Ti", "3j", 0.4963, 0.5037, 0], ["Ti", "3k", 0.8355, 0.1645, 0.5], ["In", "1a", 0, 0, 0], ["Ge", "1d", "1/3", "2/3", 0.5]]}}, "notes_on_the_results": {"notes": ["The crystal's relaxation began in space group P-6m2 with 8 atoms in the primitive cell, and didn't keep that symmetry.", "The formation energy is relative to ω-Ti (lower in r²SCAN than its usual form), tetragonal In and diamond Ge.", "The magnetic order is undecided, since the lowest states are too close to rank with confidence. Only some starts reach its moments, and DFT often gives such a metal moments that the real one lacks, so this one's may not be real.", "Against the structure on which the magnetic orders were first compared, the lowest one's relaxation strains the crystal by up to 4.1% and shifts atoms by up to 0.24 Å."]}, "run_times": {"relaxation_and_ground_state": ["The learned potential PET-MAD, first guess at the structure, which DFT may not use (8 atoms): 16 s on 4 vCPUs (AMD EPYC).", "r²SCAN single point, 10 runs: from 12 s (8 atoms, 288 k-points, light settings) to 38 s (8 atoms, 288 k-points, spin-polarised, light settings) on 4 vCPUs (AMD EPYC), summing to 4.1 min.", "r²SCAN single point, 5 runs (spin-polarised): from 32 s (16 atoms, 144 k-points, light settings) to 60 s (16 atoms, 550 k-points) on 16 vCPUs (AMD EPYC), summing to 3.5 min.", "r²SCAN relaxation, 2 runs (8 atoms, 392 k-points): 22 s (5 steps) and 23 s (6 steps) on 4 vCPUs (AMD EPYC).", "r²SCAN relaxation, 2 runs (spin-polarised): 76 s (16 atoms, 144 k-points, 7 steps) and 2.8 min (8 atoms, 1,100 k-points, 13 steps) on 16 vCPUs (AMD EPYC).", "r²SCAN single point (8 atoms, 80 k-points, spin-polarised): 82 s on 4 vCPUs (AMD EPYC).", "r²SCAN single point with band energies (16 atoms, 550 k-points, bands at 174 k-points, spin-polarised): 85 s on 16 vCPUs (AMD EPYC).", "Together these used 2.8 vCPU-hours."]}}